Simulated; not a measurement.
{"formula": "CuCoAlSe4", "space_group": "P4_122", "property": "relaxed structure and formation energy", "method": {"name": "r²SCAN", "program": "dft", "known_error": "On compounds other than oxides and halides in our tests, it missed measured formation enthalpies by 0.06 eV per atom and volumes by 1.6% on average. Its competing phases and elements may have used any of our builds. Put on one zero, their energies agreed within 0.13 meV per atom in nine of ten, but about one magnetic run in fifty ended in another state."}, "notes": ["A learned potential took the relaxation's first steps, and DFT finished it. No distortion of lower symmetry was looked for, except any that an order of spins or orbitals brings, so the crystal may be unstable against one.", "The hull is built from a list of measured and predicted phases of these elements, in the same method. Most of those were relaxed by a learned potential and then loosely by DFT, which in a few left the potential's cell as it was.", "In our tests the cohesive energies of 22 transition metals missed by 0.4 eV per atom on average, and a compound carries its elements' errors in proportion.", "The states at the Fermi level are averaged over about 0.1 eV.", "A label such as Se1 counts that element's sites, in the structure's order.", "Our list of phases has no other structure of this formula, so none was compared."], "values": {"formation_energy_eV_per_atom": -0.54, "energy_above_hull_meV_per_atom": 36, "cohesive_energy_eV_per_atom": 3.73, "band_gap_eV": 0.0, "states_at_fermi_level_per_eV_per_atom": 0.56, "unenhanced_sommerfeld_coefficient_mJ_per_K2_per_mol_of_atoms": 1.31, "density_g_per_cm3": 5.81, "volume_Å3_per_atom": 19.0, "magnetic_order": "none", "dimensions_of_bonding": 3, "is_polar": false, "nearest_neighbours_Å": {"Cu–Se": 2.37, "Co–Se": 2.39, "Al–Se": 2.51}, "neighbours": {"Cu": "4 Se (2 at 2.37 and 2 at 2.38 Å) [CuSe₄ tetrahedron]", "Co": "6 Se (4 at 2.39 and 2 at 2.41 Å) [CoSe₆ octahedron, angles 83 to 95°]", "Al": "6 Se (2 at 2.51 and 4 at 2.54 Å) [AlSe₆ octahedron, angles 82 to 98°]", "Se1": "1 Cu at 2.37 Å, 2 Co at 2.39 Å and 1 Al at 2.54 Å", "Se2": "1 Cu at 2.38 Å, 1 Co at 2.41 Å and 2 Al at 2.51 and 2.54 Å"}, "shortest_distances_of_other_pairs_Å": {"Co–Co": 3.59, "Al–Al": 3.59, "Co–Al": 3.61}, "lowest_mixture_of_other_formulas": [{"formula": "CuCo2Se4", "space_group": "Fd-3m", "share_of_atoms": 0.5, "formation_energy_eV_per_atom": -0.361, "structure_is_by_analogy": true}, {"formula": "CuAl5Se8", "space_group": "C2", "share_of_atoms": 0.25, "formation_energy_eV_per_atom": -0.935, "structure_is_by_analogy": true}, {"formula": "CuAlSe2", "space_group": "I-42d", "share_of_atoms": 0.214, "formation_energy_eV_per_atom": -0.753, "structure_is_from": "the Materials Project"}, {"formula": "Se", "share_of_atoms": 0.036}], "energy_above_that_mixture_meV_per_atom": 36}, "structure": {"cell": {"a": 7.229, "c": 10.179}, "sites": [["Cu", "4c", 0.2419, 0.2419, 0.375], ["Co", "4a", 0, 0.2472, 0], ["Al", "4b", 0.5, 0.2517, 0], ["Se", "8d", 0.0186, 0.2384, 0.7658], ["Se", "8d", 0.2384, 0.4799, -0.0008]], "relaxed_in": "r²SCAN", "before_relaxation": {"source": "a calculated one from the Open Quantum Materials Database", "space_group": "P4_122", "cell": {"a": 7.276, "c": 10.21}, "sites": [["Cu", "4c", 0.24, 0.24, 0.375], ["Co", "4a", 0, 0.2491, 0], ["Al", "4b", 0.5, 0.2533, 0], ["Se", "8d", 0.0215, 0.2373, 0.7666], ["Se", "8d", 0.2376, 0.4799, 0]]}}, "notes_on_the_results": {"notes": ["Through its 4 Se, Cu shares corners with 6 Co and 6 Al. Through its 6 Se, Co shares edges with 2 Co and 4 Al, and corners with 6 Cu. Through its 6 Se, Al shares edges with 4 Co and 2 Al, and corners with 6 Cu.", "The formation energy is relative to fcc Cu, ferromagnetic fcc Co (lower in r²SCAN than its usual form), fcc Al and trigonal Se.", "No lower state came from starting with parallel or opposed spins.", "Its Fermi level lies about 0.6 eV below a gap of about 0.7 eV, with 4 holes between them for every 28 atoms."]}, "run_times": {"relaxation_and_ground_state": ["The learned potential PET-OMat, first guess at the structure, which DFT may not use (28 atoms): 14 s on 4 vCPUs (AMD EPYC).", "r²SCAN single point (28 atoms, 36 k-points, spin-polarised): 2.3 min on 4 vCPUs (Intel Xeon).", "r²SCAN single point, 15 runs: from 23 s (28 atoms, 245 k-points) to 2.0 min (56 atoms, 48 k-points, spin-polarised, light settings) on 16 vCPUs, summing to 15 min.", "r²SCAN relaxation (28 atoms, 72 k-points, 5 steps): 55 s on 16 vCPUs (Intel Xeon).", "r²SCAN single point with band energies (28 atoms, 96 k-points, bands at 66 k-points): 51 s on 16 vCPUs (AMD EPYC).", "Together these used 4.5 vCPU-hours."]}}